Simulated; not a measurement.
{"formula": "Er2(CO3)3", "space_group": "I2_13", "property": "relaxed structure and formation energy", "method": {"name": "r²SCAN", "program": "our DFT code", "known_error": "On compounds of trivalent lanthanides with 4f in the core in our tests, it missed measured volumes by 1.5% and five formation enthalpies by 0.1 eV per atom on average. Its competing phases and elements may have used any of our builds. Put on one zero, their energies agreed within 0.13 meV per atom in nine of ten, but about one magnetic run in fifty ended in another state."}, "notes": ["A learned potential took the relaxation's first steps, and DFT finished it. No distortion of lower symmetry was looked for, except any that an order of spins or orbitals brings, so the crystal may be unstable against one.", "The hull is built from a list of measured and predicted phases of these elements, in the same method. Most of those were relaxed by a learned potential and then loosely by DFT, which in a few left the potential's cell as it was.", "A label such as O1 counts that element's sites, in the structure's order.", "Our list of phases has no other structure of this formula, so none was compared.", "Er is calculated as trivalent, with its 4f electrons held in the core, so their moment and levels are left out. Its PAW file is pslibrary's, regenerated with an added f projector that was set by agreement with VASP.", "Holding 4f in the core leaves false steps in formation energy from one lanthanide to the next. In our tests against measurement, and relative to La₂O₃, the sesquioxides in plain r²SCAN are bound too weakly by 0.4 eV for each Pr, 0.25 for Nd and 0.1 for Sm, and too strongly by up to 0.1 for Tb to Er and 0.2 for Tm. Gd's and Lu's, with 4f in the valence, are 0.15 and 0.2 too weak on that scale. The steps are smaller in alloys. The energy above the hull mostly cancels these steps. A frozen 4f shell overstates the lanthanides' contraction. In our r²SCAN tests against measured cells, insulators' volumes were typically 2% too large with Pr or Nd and 1 to 2% too small with Dy to Tm, against 0.5% too large with Y, La or Lu.", "The gap in r²SCAN is usually too narrow, but the 4f levels that are left out, above all Pr's and Tb's, can really lie inside a wide gap, and make the real one narrower still."], "values": {"formation_energy_eV_per_atom": -2.45, "energy_above_hull_meV_per_atom": 0, "band_gap_eV": 6.59, "gap_is_direct": false, "least_direct_gap_eV": 6.67, "density_g_per_cm3": 4.64, "volume_Å3_per_atom": 13.16, "magnetic_order_without_4f_moments": "none", "dimensions_of_bonding": 3, "is_polar": false, "nearest_neighbours_Å": {"C–O": 1.27, "Er–O": 2.31}, "neighbours": {"Er": "9 O (3 at 2.31, 3 at 2.37 and 3 at 2.54 Å)", "C": "3 O (2 at 1.27 and 1 at 1.28 Å)", "O1": "1 C at 1.28 Å and 2 Er at 2.54 Å", "O2": "1 C at 1.27 Å and 2 Er at 2.31 and 2.37 Å"}, "shortest_distances_of_other_pairs_Å": {"Er–C": 2.8}, "lowest_mixture_of_other_formulas": [{"formula": "Er2O2(CO3)", "space_group": "Cmcm", "share_of_atoms": 0.571, "formation_energy_eV_per_atom": -3.106, "structure_is_by_analogy": true}, {"formula": "CO2", "space_group": "Pa-3", "share_of_atoms": 0.429, "formation_energy_eV_per_atom": -1.365, "structure_is_from": "the Materials Project"}], "energy_above_that_mixture_meV_per_atom": -90}, "structure": {"cell": {"a": 9.032}, "sites": [["Er", "8a", 0.0292, 0.0292, 0.0292], ["C", "12b", 0.339, 0, 0.25], ["O", "12b", 0.4808, 0, 0.25], ["O", "24c", -0.0011, 0.1267, 0.2704]], "relaxed_in": "r²SCAN", "before_relaxation": {"source": "a guess, made by putting other elements into another crystal's structure, and relaxing or resizing it with learned potentials", "space_group": "I2_13", "cell": {"a": 9.13}, "sites": [["Er", "8a", 0.031, 0.031, 0.031], ["C", "12b", 0.3418, 0, 0.25], ["O", "12b", 0.4824, 0, 0.25], ["O", "24c", 0.0044, 0.127, 0.2732]]}}, "notes_on_the_results": {"notes": ["Through its 9 O, Er shares edges with 3 Er and 3 C, and corners with 3 Er and 3 C. Through its 3 O, C shares edges with 2 Er, and corners with 2 Er.", "The formation energy is relative to hcp Er (taken without spin, though weak 5d moments would lower that metal by about 20 meV per atom in r²SCAN with 4f frozen), graphite and O₂ molecules.", "The relaxed crystal is itself among the listed phases, one built by analogy.", "No moments survive from a start with parallel spins.", "The band gap is indirect, from H to a point near k = (0.27, 0, 0). The least direct gap lies at a point near k = (0.56, 0, 0). Here k is in the reciprocal axes of the conventional cell."]}, "run_times": {"relaxation_and_ground_state": ["The learned potential PET-OMat, first guess at the structure, which DFT may not use (28 atoms): 13 s on 4 vCPUs (AMD EPYC).", "Our DFT code, r²SCAN single point, 2 runs (28 atoms): 30 s (3×3×3 k-mesh, spin-polarised) and 31 s (5×5×5 k-mesh) on 4 vCPUs (Intel Xeon).", "Our DFT code, r²SCAN relaxation (28 atoms, 3×3×3 k-mesh, 5 steps): 25 s on 4 vCPUs (Intel Xeon).", "Our DFT code, r²SCAN single point with band energies, 2 runs (28 atoms, 3×3×3 k-mesh): 10 s (bands at 23 k-points) and 17 s (bands at 22 k-points) on 16 vCPUs (Intel Xeon).", "Together these used 14 vCPU-minutes."]}}